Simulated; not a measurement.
{"formula": "CsNaCoBr4", "space_group": "P2_1/m", "property": "band gap", "method": {"name": "HSE06, without phonons or spin–orbit coupling", "program": "dft", "known_error": "In our tests on 44 magnetic insulators of 3d metals, HSE06 missed the measured gap, mostly an edge of absorption, by 0.7 eV on average, and was usually too wide."}, "notes": ["Whether the gap is direct is judged in the zone of the magnetic cell, which is twice as large as the crystal's primitive cell and folds its bands.", "Excitations within a partly filled d shell can absorb light far below this gap.", "The remaining notes are on the crystal's structure and ground state.", "r²SCAN+U+rVV10 can choose the wrong magnetic order, or give one to a crystal that really has none."], "structure": {"cell": {"a": 6.792, "b": 7.395, "c": 9.618, "beta": 109.51}, "sites": [["Cs", "2e", 0.2498, 0.25, 0.4368], ["Na", "2e", 0.2835, 0.25, 0.9511], ["Co", "2e", 0.7063, 0.25, 0.8232], ["Br", "2e", 0.8801, 0.25, 0.6409], ["Br", "2e", 0.9483, 0.25, 0.0687], ["Br", "4f", 0.4713, -0.0047, 0.7854]], "relaxed_in": "r²SCAN+U+rVV10 (U = 2.3 eV on Co)", "starting_structure": "a calculated one from the Alexandria database"}, "values": {"band_gap_eV": 4.2, "gap_type": "direct", "least_direct_gap_eV": 4.2, "sizes_of_the_largest_moments_within_atomic_spheres_μB": {"Co": 2.59}}, "ground_state": {"method": "r²SCAN+U+rVV10", "program": "dft", "energy_above_hull_meV_per_atom": 36, "band_gap_eV": 3.23, "magnetic_order": "antiferromagnetic"}, "run_times": {"this_property": ["HSE06 single point with band energies (28 atoms, 9 k-points, bands at 7 k-points, spin-polarised): 69 s on 32 vCPUs (AMD EPYC)."]}}